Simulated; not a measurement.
{"formula": "Pb5S2I6", "space_group": "C2/m", "property": "the band gap in the modified Becke–Johnson potential, a semilocal stand-in for a hybrid", "method": {"name": "the mBJ potential, starting from the crystal as relaxed in r²SCAN+rVV10", "program": "VASP 6.6.1", "run_in": "mBJ", "in_general": "Tran and Blaha's potential (2009) is made for gaps. It is self-consistent on the ground state's structure and magnetic order, without spin–orbit coupling. In our tests against measured gaps, it erred by 0.2 eV without bias for 29 common s–p semiconductors, where r²SCAN was 0.55 too low. mBJ averaged 0.7 too low for wide-gap insulators, 0.4 for empty d shells and 1.3 for copper(I). Open d shells can be far off. VASP gives the potential and its levels, and our own scripts find the band edges.", "caveats": ["The authors of mBJ fitted its two parameters to the measured band gaps of 23 solids, and this crystal may have been among them."]}, "values": {"band_gap_in_mBJ_in_eV": 2.38, "excess_of_the_least_direct_gap_over_the_band_gap_in_mBJ_in_eV": 0}, "structure": {"cell": {"a": 14.4, "b": 4.451, "c": 14.642, "beta": 98.04}, "sites": [["Pb", "2a", 0, 0, 0], ["Pb", "4i", 0.127, 0, 0.4637], ["Pb", "4i", 0.216, 0, 0.7606], ["S", "4i", 0.281, 0, 0.5951], ["I", "4i", 0.1193, 0, 0.2036], ["I", "4i", 0.3633, 0, 0.0645], ["I", "4i", 0.4268, 0, 0.3557]], "relaxed_in": "r²SCAN+rVV10", "starting_structure": "a measured one from the Crystallography Open Database"}, "notes_on_the_results": {"notes": ["Band gap in mBJ, by VASP, on the structure that r²SCAN+rVV10 gave: 2.38 eV, direct, at the zone-boundary point k = (1, 0, 0). Here k is in the reciprocal axes of the conventional cell.", "The potential's strength c, which follows from the cell's mean of |∇ρ|/ρ, is 1.24. Becke and Johnson's own potential has c = 1.", "Band gap in r²SCAN+rVV10 itself, by our DFT code in the ground state: 2.09 eV, direct, at the zone-boundary point k = (1, 0, 0)."]}, "run_times": {"this_calculation": ["VASP, mBJ ground state and band-edge search (13 atoms, 24 k-points): 5.9 min on 16 vCPUs (AMD EPYC)."]}}